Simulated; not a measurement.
{"formula": "Co6Al5Si", "space_group": "Cmmm", "property": "orbital make-up of the electronic states", "method": {"name": "r²SCAN, with Löwdin's projections of the states", "program": "our DFT code", "known_error": "In our tests on 61 crystals, our DFT code and VASP agreed within 0.05 eV on a centre and 1 point on a share nine times in ten, but another choice of orbitals often changes a share by 10 to 60% of itself, and typically moves a centre by 0.1 eV, or by 0.3 for an early metal's d and 0.7 for a metal's p."}, "notes": ["Our DFT code projects the states on free atoms' orbitals, made orthogonal by Löwdin's method, and our own script averages over energy, so counts and shares are approximate.", "A shell's centre is the mean energy of the middle 80% of its filled states, over all its element's atoms, and its marks are the means around their 10% and 90% points. Its count includes its share of the bonds, so a formally empty shell has one too.", "Energies are from the Fermi level, and states are counted down to −12 eV, or −17 for Al 3p and Si 3p. A shell may have gaps between its marks, so its centre is a mean and needn't be a level. Weight in a distant band can pull a mark far out, and the centre too.", "Densities of states are of both spins, and are converged to about 5%, except beside narrow peaks and in dips. Those at the Fermi level are averaged over about 0.1 eV, so beside a steep edge they take in its tail.", "The rest of the states lies in shells that aren't named, such as most elements' outer s, or in no orbital, as between the atoms. Most metals' empty p shells aren't projected on, so their neighbours' counts and shares take in part of that weight.", "The remaining notes are on the crystal's structure and ground state.", "r²SCAN can give a metal moments that are too large, or that the real one lacks, and can choose the wrong order."], "values": {"filled_shells": {"Co 3d": {"electrons_per_atom": 8.1, "centre_eV": -2.14, "lower_mark_eV": -4.3, "upper_mark_eV": -1.0}, "Al 3p": {"electrons_per_atom": 2.3, "centre_eV": -4.62, "lower_mark_eV": -8.9, "upper_mark_eV": -1.6}, "Si 3p": {"electrons_per_atom": 2.9, "centre_eV": -5.12, "lower_mark_eV": -8.3, "upper_mark_eV": -2.1}}, "states_at_the_fermi_level_per_eV_per_atom": 0.23, "mean_states_per_eV_per_atom_in_ranges_from_the_fermi_level": {"−1.5 to 0 eV": 0.86, "−0.3 to 0 eV": 0.25, "0 to 0.3 eV": 0.24, "0 to 1.5 eV": 0.43}, "shares_at_the_fermi_level_percent": {"Co 3d": 64, "Al 3p": 19, "Si 3p": 4, "the rest": 12}, "states_at_the_fermi_level_per_eV_per_atom_of_its_element": {"Co 3d": 0.29, "Al 3p": 0.1, "Si 3p": 0.11}}, "structure": {"cell": {"a": 4.016, "b": 12.056, "c": 5.549}, "sites": [["Co", "4k", 0, 0, 0.2591], ["Co", "8n", 0, 0.3372, 0.2541], ["Al", "2b", 0.5, 0, 0], ["Al", "4i", 0, 0.1672, 0], ["Al", "4j", 0, 0.169, 0.5], ["Si", "2c", 0.5, 0, 0.5]], "relaxed_in": "r²SCAN", "starting_structure": "a calculated one from the Alexandria database"}, "ground_state": {"method": "r²SCAN", "program": "our DFT code", "energy_above_hull_meV_per_atom": 0, "magnetic_order": "antiferromagnetic"}, "notes_on_the_results": {"notes": ["Within 1.5 eV of the Fermi level the density of states, per eV and atom and averaged over about 0.1 eV, is highest (2.09) at the lower end of that range. Within 1.5 eV of the Fermi level it is lowest (0.23) at the Fermi level."]}, "run_times": {"this_property": ["Our DFT code, r²SCAN single point with density of states (12 atoms, 567 k-points, 3,468-point k-mesh for the density of states, spin-polarised): 1.7 min on 16 vCPUs (AMD EPYC)."]}}